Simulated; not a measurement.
{"material": "amorphous SiO₂/largely crystalline HfO₂ with an oxide layer of 75% Po and 25% Dy", "family": "dipole layers between amorphous silica and largely crystalline hafnia", "design": {"dopant": "Dy", "codopant": "Po", "share": 75}, "added_cations_1e14_per_cm2": {"Dy": 1.81, "Po": 5.44}, "method": "Learned potentials made this structure. NEP89 quenched the two films, and PET-MAD relaxed them, and then, with every mass set to 25 u, melted the middle of the stack at 5000 K, held it at 3200 K for 4.5 ps, cooled it to 1400 K in 9 ps and then to 100 K, and relaxed it. r²SCAN in our DFT code at 500 eV (PAW, Γ point, dipole correction) then relaxed it for up to 12 steps, towards 0.12 eV/Å. Atoms tagged 0 stayed where the potentials put them, and those tagged 2 moved as one body. The undoped stacks' and crystalline oxides' values were calculated beforehand in our DFT code, with the same PAW files. A threshold shift is the vacuum step of a blank, which is the same stack with a layer of HfO₂, less this stack's. The learned potential is poor for open 4f shells, so it melted Y in place of Dy, and only the DFT relaxation tells the two apart. There Dy is trivalent, with its 4f electrons held in the core, so their levels are left out of the gap.", "check_against_measurements": "This method missed its check: for six elements, differences between mean shifts were 0.32 V off, where 0.25 was allowed and predicting no change gives 0.44. That supports a large change's direction, and not its size. The other quantities are unchecked. Measured with Dy alone, in other stacks: about −0.25 V from a 1 nm cap, of which an unknown share reached the interface (Van Elshocht et al., Journal of Vacuum Science and Technology B 27, 209, 2009). No measured shift was compared for Po.", "limits": "There is no silicon channel, gate metal or fixed charge, and the layer was put at the interface by hand. The potentials have no explicit long-range electrostatics. PET-MAD's energies favour large dipoles more than r²SCAN's do, so it probably exaggerates differences between layers. The slab's free faces can set its gap. The melt's height is fixed by an assumed volume for each oxide, which the added thickness mostly repeats.", "note": "This is one small glass. Its step scatters from glass to glass by 0.6 to 1.2 V, depending on the layer, so only the mean of many is a prediction. A state's shares are as our DFT code divides it among the atoms, and another division would give other shares.", "caution": "Some of these results are doubtful; see the notes after them.", "zero_of_the_shifts": "The blank only adds HfO₂ to HfO₂, which should shift nothing, yet its vacuum step lies 0.26 ± 0.05 V from that of the stack with no layer, for an unknown cause. So the zero of these shifts is unsure by about that much, and those from the blank were mostly more negative than the measured ones.", "threshold_shift_of_all_cells_V": {"mean": -0.756, "standard_error": 0.068, "cells": 127, "mean_from_the_stack_with_no_layer": -0.495}, "r2SCAN": {"vacuum_step_hafnia_less_silica_eV": -0.241, "slab_gap_eV": 3.019, "highest_filled_state_shares": {"Si": 0.0, "O": 0.95, "Hf": 0.05, "Po": 0.0, "Dy": 0.0}, "lowest_empty_state_shares": {"Si": 0.01, "O": 0.48, "Hf": 0.03, "Po": 0.48, "Dy": 0.01}, "threshold_shift_V": -1.232, "largest_force_left_eV_per_angstrom": 0.21, "dopants": {"Dy": {"effective_coordination_number": 5.54, "oxygen_bond_angstrom": 2.262, "share_of_its_oxygens_on_Si": 0.09, "share_of_its_oxygens_on_Hf": 0.64}, "Po": {"effective_coordination_number": 3.45, "oxygen_bond_angstrom": 2.071, "share_of_its_oxygens_on_Si": 0.2, "share_of_its_oxygens_on_Hf": 0.55}}, "Si_O_Si_bridges": 44, "oxygens_on_one_Si": 8, "O_O_bonds": 0}, "structure_from_the_learned_potentials": {"cell_angstrom": [10.5, 10.5, 29.0], "elements": "Si Si O O O O O Si O O Si O O O Si O O O Si O O Si Si O O O O Si O O O O Si O Si O Si O Si O O O O O Si O Si Si Si O O Si Si O O O O O O Si O O O O O Si O Si Si O Si O O O O Hf O Hf Hf Hf O O O O O O Hf Hf Hf O O O Hf Hf Hf O O O O O Hf O O O O Hf Hf O O Hf O Hf O O O Hf Hf O O O Hf Hf O O Hf O Hf Hf O Hf O Hf O O O O O O O O O O O O O Po Po O O O O O O Po Po O Dy Po Dy O O O Po O O O O", "tags": "00011101010000001100100100011011000111101101111110000000010110110001011022212212211211211212211211212222111122221212121212111122212211111111222211111111111111111111111", "positions_angstrom": [[7.484, 8.54, 6.004], [7.099, 0.85, 5.993], [1.597, 6.34, 5.662], [1.255, 9.522, 15.132], [6.606, 3.131, 11.442], [8.298, 9.923, 11.336], [4.735, 9.194, 8.671], [1.711, 8.673, 11.493], [6.748, 2.186, 5.127], [0.09, 0.597, 10.923], [2.865, 2.581, 6.129], [6.34, 3.605, 7.237], [8.898, 7.745, 6.051], [1.711, 3.65, 5.693], [1.023, 4.974, 6.304], [5.766, 0.5, 6.893], [3.159, 4.293, 9.965], [0.927, 4.653, 11.737], [5.43, 6.338, 5.768], [4.28, 2.982, 5.489], [6.054, 8.591, 11.13], [6.027, 9.98, 8.143], [9.657, 0.68, 7.823], [9.93, 5.095, 9.676], [5.428, 6.012, 7.383], [2.886, 7.628, 7.619], [1.308, 4.886, 7.906], [5.284, 2.135, 11.501], [1.744, 6.355, 9.997], [9.919, 5.189, 6.112], [6.678, 0.143, 9.453], [1.453, 7.86, 18.22], [6.574, 5.019, 8.02], [10.076, 2.051, 8.618], [5.82, 3.424, 5.696], [1.796, 2.194, 10.004], [6.72, 10.048, 10.962], [4.456, 2.676, 12.796], [2.327, 5.217, 11.04], [6.456, 7.503, 5.338], [4.438, 2.077, 10.102], [9.209, 9.032, 16.79], [7.07, 8.876, 7.553], [9.79, 2.88, 11.076], [6.972, 4.698, 11.167], [6.614, 4.92, 9.615], [9.926, 4.483, 11.152], [2.642, 9.564, 14.233], [9.694, 9.832, 10.506], [3.097, 2.569, 7.729], [2.08, 8.963, 5.533], [1.762, 10.338, 6.363], [2.645, 7.499, 6.014], [8.332, 1.097, 7.013], [2.472, 10.2, 7.807], [7.482, 9.965, 5.193], [10.321, 6.966, 8.063], [2.61, 8.856, 10.101], [4.007, 6.961, 5.325], [0.624, 5.9, 8.946], [2.271, 9.781, 12.61], [2.395, 1.121, 5.609], [9.446, 9.976, 8.904], [1.736, 7.346, 12.372], [0.201, 0.15, 6.693], [9.241, 6.435, 6.941], [7.943, 5.784, 7.633], [0.226, 1.969, 10.117], [3.154, 8.936, 8.541], [0.135, 8.633, 10.974], [3.145, 2.793, 9.362], [5.884, 4.93, 5.04], [5.534, 4.174, 21.943], [5.537, 7.674, 21.937], [8.062, 0.681, 22.137], [5.245, 0.741, 19.785], [8.059, 7.679, 22.134], [4.278, 0.674, 23.52], [8.003, 2.456, 18.852], [9.528, 4.176, 23.532], [2.808, 7.671, 22.127], [2.225, 5.709, 16.089], [4.318, 6.009, 20.018], [0.287, 0.687, 21.939], [4.12, 2.446, 20.11], [9.492, 6.126, 19.454], [4.279, 4.172, 23.526], [2.327, 6.268, 13.96], [7.834, 5.649, 18.286], [5.568, 2.426, 23.9], [1.254, 3.856, 18.15], [0.284, 4.174, 21.949], [9.528, 7.677, 23.521], [4.241, 5.523, 16.779], [0.122, 4.256, 19.757], [3.128, 2.42, 23.955], [1.384, 9.481, 20.366], [6.262, 5.893, 16.621], [0.32, 9.429, 23.883], [6.807, 5.868, 20.212], [1.696, 9.425, 22.416], [0.286, 7.673, 21.939], [2.812, 0.677, 22.13], [3.129, 9.422, 23.941], [9.139, 4.007, 18.184], [0.115, 0.575, 19.79], [5.482, 7.546, 19.734], [8.486, 4.947, 11.747], [8.378, 5.932, 23.954], [9.531, 0.678, 23.524], [5.539, 0.684, 21.941], [1.692, 2.424, 22.429], [6.632, 3.987, 18.429], [5.567, 9.425, 23.888], [1.485, 2.411, 20.286], [6.944, 5.927, 22.426], [5.197, 4.234, 19.865], [8.059, 4.178, 22.146], [3.286, 5.427, 12.297], [3.129, 5.927, 23.952], [7.795, 9.669, 18.359], [6.946, 9.429, 22.424], [1.325, 5.882, 20.362], [6.547, 9.566, 16.606], [0.305, 7.668, 19.85], [6.66, 2.358, 20.382], [4.277, 7.672, 23.516], [1.692, 5.922, 22.428], [8.381, 9.428, 23.952], [2.665, 2.447, 18.636], [0.318, 5.929, 23.9], [6.944, 2.428, 22.431], [6.635, 9.537, 20.18], [8.953, 10.412, 14.463], [4.309, 5.589, 14.612], [4.186, 9.293, 19.556], [4.274, 7.376, 17.74], [9.481, 2.414, 20.178], [9.447, 9.286, 19.63], [6.619, 0.952, 18.29], [8.38, 2.427, 23.96], [5.568, 5.926, 23.892], [0.32, 2.424, 23.903], [2.808, 4.173, 22.143], [5.955, 0.678, 11.851], [2.999, 9.068, 17.85], [8.557, 1.734, 13.678], [6.683, 7.795, 13.867], [1.396, 0.731, 18.197], [9.133, 0.848, 18.15], [0.405, 5.685, 14.278], [6.807, 1.961, 14.723], [9.07, 6.148, 16.549], [10.278, 0.124, 16.129], [5.212, 7.442, 12.657], [3.734, 0.053, 14.867], [5.316, 0.845, 16.142], [0.193, 4.888, 16.134], [7.438, 7.726, 15.884], [3.232, 8.033, 14.435], [7.172, 7.662, 18.355], [4.049, 0.986, 17.999], [5.525, 3.856, 14.18], [9.74, 2.525, 15.057], [6.048, 5.631, 12.09], [4.63, 3.209, 15.809], [3.915, 4.123, 18.168]]}, "structure_after_r2SCAN": {"cell_angstrom": [10.5, 10.5, 29.0], "elements": "Si Si O O O O O Si O O Si O O O Si O O O Si O O Si Si O O O O Si O O O O Si O Si O Si O Si O O O O O Si O Si Si Si O O Si Si O O O O O O Si O O O O O Si O Si Si O Si O O O O Hf O Hf Hf Hf O O O O O O Hf Hf Hf O O O Hf Hf Hf O O O O O Hf O O O O Hf Hf O O Hf O Hf O O O Hf Hf O O O Hf Hf O O Hf O Hf Hf O Hf O Hf O O O O O O O O O O O O O Po Po O O O O O O Po Po O Dy Po Dy O O O Po O O O O", "tags": "00011101010000001100100100011011000111101101111110000000010110110001011022212212211211211212211211212222111122221212121212111122212211111111222211111111111111111111111", "positions_angstrom": [[7.484, 8.54, 6.004], [7.099, 0.85, 5.993], [1.597, 6.34, 5.662], [1.259, 9.139, 15.071], [6.664, 3.102, 11.422], [8.309, 10.022, 11.321], [4.735, 9.194, 8.671], [1.609, 8.567, 11.431], [6.748, 2.186, 5.127], [0.16, 0.557, 10.856], [2.865, 2.581, 6.129], [6.34, 3.605, 7.237], [8.898, 7.745, 6.051], [1.711, 3.65, 5.693], [1.023, 4.974, 6.304], [5.766, 0.5, 6.893], [3.244, 4.316, 9.852], [1.041, 4.586, 11.642], [5.43, 6.338, 5.768], [4.28, 2.982, 5.489], [6.118, 8.606, 11.009], [6.027, 9.98, 8.143], [9.657, 0.68, 7.823], [9.945, 5.107, 9.704], [5.428, 6.012, 7.383], [2.886, 7.628, 7.619], [1.308, 4.886, 7.906], [5.308, 2.153, 11.515], [1.769, 6.366, 9.935], [9.919, 5.189, 6.112], [6.678, 0.19, 9.423], [1.228, 7.531, 17.924], [6.574, 5.019, 8.02], [10.076, 2.051, 8.618], [5.82, 3.424, 5.696], [1.828, 2.234, 9.997], [6.73, 10.084, 10.931], [4.509, 2.73, 12.786], [2.391, 5.211, 10.914], [6.456, 7.503, 5.338], [4.465, 2.077, 10.104], [9.069, 8.69, 16.46], [7.07, 8.876, 7.553], [9.847, 2.858, 11.081], [7.007, 4.676, 11.17], [6.644, 4.905, 9.612], [9.982, 4.463, 11.17], [2.593, 9.339, 14.116], [9.678, 9.846, 10.472], [3.097, 2.569, 7.729], [2.08, 8.963, 5.533], [1.762, 10.338, 6.363], [2.645, 7.499, 6.014], [8.332, 1.097, 7.013], [2.472, 10.2, 7.807], [7.482, 9.965, 5.193], [10.321, 6.966, 8.063], [2.59, 8.799, 10.087], [4.007, 6.961, 5.325], [0.616, 5.898, 8.936], [2.166, 9.669, 12.538], [2.395, 1.121, 5.609], [9.408, 9.976, 8.877], [1.513, 7.257, 12.344], [0.201, 0.15, 6.693], [9.241, 6.435, 6.941], [7.943, 5.784, 7.633], [0.27, 1.959, 10.1], [3.154, 8.936, 8.541], [0.059, 8.58, 10.859], [3.192, 2.785, 9.346], [5.884, 4.93, 5.04], [5.364, 3.824, 21.666], [5.367, 7.325, 21.659], [7.892, 0.331, 21.86], [5.078, 0.409, 19.549], [7.889, 7.329, 21.857], [4.108, 0.324, 23.243], [7.828, 2.128, 18.578], [9.358, 3.827, 23.255], [2.638, 7.321, 21.85], [2.073, 5.616, 15.928], [4.156, 5.676, 19.718], [0.117, 0.337, 21.662], [3.94, 2.096, 19.87], [9.328, 5.796, 19.084], [4.109, 3.822, 23.248], [2.214, 6.095, 13.843], [7.618, 5.304, 17.995], [5.398, 2.076, 23.623], [1.035, 3.428, 17.856], [0.114, 3.825, 21.672], [9.358, 7.328, 23.244], [3.925, 5.279, 16.672], [-0.048, 3.9, 19.468], [2.958, 2.07, 23.678], [1.251, 9.139, 20.045], [6.004, 5.51, 16.255], [0.15, 9.079, 23.606], [6.638, 5.537, 19.918], [1.526, 9.075, 22.139], [0.116, 7.323, 21.661], [2.642, 0.328, 21.852], [2.959, 9.072, 23.664], [8.938, 3.684, 17.902], [-0.064, 0.23, 19.541], [5.31, 7.225, 19.478], [8.53, 4.898, 11.768], [8.208, 5.583, 23.676], [9.361, 0.328, 23.246], [5.369, 0.335, 21.664], [1.522, 2.075, 22.152], [6.421, 3.644, 18.141], [5.397, 9.076, 23.61], [1.304, 2.039, 20.009], [6.774, 5.577, 22.148], [5.017, 3.883, 19.614], [7.889, 3.828, 21.869], [3.355, 5.563, 12.126], [2.959, 5.577, 23.674], [7.618, 9.339, 18.097], [6.776, 9.079, 22.147], [1.141, 5.519, 20.058], [6.436, 9.311, 16.358], [0.12, 7.294, 19.566], [6.488, 2.037, 20.106], [4.107, 7.322, 23.238], [1.522, 5.572, 22.151], [8.211, 9.078, 23.675], [2.501, 2.101, 18.385], [0.148, 5.579, 23.622], [6.774, 2.078, 22.154], [6.489, 9.195, 19.888], [9.142, 10.499, 14.187], [4.065, 5.258, 14.507], [4.015, 8.991, 19.397], [4.117, 7.141, 17.54], [9.3, 2.072, 19.895], [9.292, 8.951, 19.332], [6.452, 0.631, 18.048], [8.21, 2.077, 23.682], [5.398, 5.576, 23.615], [0.15, 2.074, 23.625], [2.638, 3.824, 21.866], [5.944, 0.675, 11.846], [2.77, 8.795, 17.753], [8.55, 1.802, 13.636], [6.351, 7.802, 13.729], [1.205, 0.338, 17.914], [8.972, 0.515, 17.854], [0.294, 5.359, 14.063], [6.883, 1.832, 14.754], [8.713, 5.786, 16.178], [10.224, -0.254, 16.015], [5.075, 7.415, 12.349], [3.624, -0.118, 14.734], [5.233, 0.633, 15.959], [-0.063, 4.648, 15.903], [7.169, 7.42, 15.644], [3.296, 7.837, 14.152], [6.97, 7.322, 18.034], [3.882, 0.644, 17.76], [5.53, 3.841, 14.316], [9.69, 2.747, 14.982], [6.088, 5.627, 12.071], [4.558, 2.927, 15.73], [3.649, 3.804, 17.991]]}, "notes_on_the_results": {"known_limit": "Where our DFT code holds a lanthanide's 4f shell in the core, it uses pslibrary's PAW files with an added f projector. That projector was set by agreement with VASP, so a repeat in VASP isn't wholly independent. "}, "run_times": ["melt and quench of 2 cells with the learned potential PET-MAD, 64 runs (167 atoms): 2,096 to 4,806 s each on 4 vCPUs (AMD EPYC, Intel Xeon).", "r²SCAN relaxation in our DFT code, 128 runs (167 atoms): 538 to 2,374 s each on 16 vCPUs (AMD EPYC, Intel Xeon).", "HSE06 single point in our DFT code, 4 runs (167 atoms): 766 to 1,958 s each on 16 vCPUs (AMD EPYC, Intel Xeon)."]}